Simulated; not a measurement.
{"film": "amorphous In–Ga–Zn oxide (In:Ga:Zn = 5:1:3)", "defect": "an oxygen vacancy", "method": "Plane-wave PAW DFT in VASP 6.6.1, with the potentials In_d, Ga_d_GW, Zn, O and H, at 450 eV, in a periodic amorphous cell of about 72 metal atoms, made self-consistent at the one k-point (¼, ¼, ¼). Each run begins with a rough one in PBEsol, which in a charged cell gives a BRMIX warning, as it starts from neutral atoms. Every run is a single point at a structure that r²SCAN relaxed in our DFT code, in a cell that a learned potential had quenched. A defect's structure is a minimum from a search about one site. It needn't be the lowest there, nor its charge the stable one. The cell has one defect for about 100 O, and a uniform background cancels any charge. Its O are matched to the perfect film's by the least movement, which also names any vacant site, and a distance from the defect is from the nearest of that site and its H. r²SCAN and LAK are meta-GGAs, and HSE06 is a screened hybrid. A shift is a core electron's binding energy, as XPS sees it, less its element's mean in the perfect cell. An initial-state shift has no hole, and is that of the depth of r²SCAN's 1s level, for the metals too. A shift with the hole comes from the cost in total energy of taking an electron from one atom's O 1s, In 3d, Ga 2p or Zn 2p shell and out of the cell, while the valence electrons relax, without spin, and the atoms and the other core electrons are held. That cost less the 1s level's depth is set against its mean over eight O, or two atoms of that metal, drawn at random from the perfect cell, and the difference is added to the initial-state shift. A defect's cell is aligned with the perfect one on the levels of the half of the atoms that lie furthest from the defect. The atoms described are any hydroxyl's O, the nearest metal to any H on metal and, where electrons are trapped, the nearby metal or pair of metals whose spheres gain most s electrons in r²SCAN. Beside an H, those must also match the metals that hold the electrons in our DFT code. If that leaves no O or no metal, the most changed one is added, which is that within 4 Å whose 1s level the defect moves most, up or down. In, Ga and Zn count as bonded to O within 2.65, 2.35 and 2.5 Å, and to H within 2.45, 2.2 and 2.25, and H to O within 1.3. Sites with no such form, which can be most of them, give no value. Two sites that lead to one form count once, and a quantity is over those that have it in all its methods.", "film's_making": "The film is modelled by 6 cubic, periodic and stoichiometric cells of 168 atoms, with no surface and no hydrogen of their own. A learned potential cooled each from a melt, at 10 K/ps from 1,900 to 700 K, at no pressure. 2 more of this film's cells were dropped for beginning to crystallise. r²SCAN relaxed the cells to zero pressure, though a cube keeps a shear stress of about 1 GPa, and aged them: it put a vacancy (neutral, and +2) or a proton at each O, or a hydride beside each metal atom, relaxed, undid that and relaxed again, and kept any form that was over 0.04 eV lower with no O–O or metal–metal bond. A wider search can still find lower ones. A sputtered or ALD film isn't made so, and its structure may differ.", "known_errors": "An initial-state shift can have the wrong sign beside a defect: in our first 450 or so defects, r²SCAN's hole added 0.4 to 1.0 eV at a hydroxyl, and took 0.3 to 1.0 eV from a metal with trapped electrons, 0.2 ± 0.1 from a hydride's metal and 0.1 ± 0.2 from an O beside a vacancy. Beside a charged defect that was alone, with no free carriers, the shifts would be roughly 0.2 eV higher for each positive charge and lower for each negative one, which can be 100% of them, and that isn't added. The few drawn atoms leave the zero of the shifts with a hole unsure by about 0.04 eV, or 8% of a shift of 0.5 eV. In five defects' cells, a cutoff of 600 eV or four k-points moved r²SCAN's shifts by at most 0.01 eV, or 2% of their mean size. Between gases, such shifts were within about 5% of those of PySCF with all electrons, though each metal had only two or three gases. No larger cell was tried, and no second code has repeated a film.", "lab_check": "Against hydroxyls' measured O 1s shifts in eight crystalline hydroxides and oxyhydroxides, r²SCAN's were 14% (0.16 eV) off on average, mostly too small, which passes our bar of 25%. LAK's and HSE06's were 12% off. In amorphous InGaZnO₄, ZnGa₂O₄ and ZnAl₂O₄, seven separations of O 1s from a metal's line, less the same in that metal's own oxide, were 92% (0.23 eV) off in r²SCAN, which misses that bar, though the sources themselves scatter by 0.1 to 0.3 eV. The shifts of metal–metal bonds in GaSe and InSe had the right sign and were 33% too small, but are too few for a test. No shift at a vacancy or a hydride was checked.", "summary_of": "XPS shifts", "density_g/cm³": 6.31, "cells": 6, "the Ga 2p shift of a metal with a share of the trapped electrons at charge 0, with the hole, in eV": {"values": 5, "mean": {"r²SCAN": -0.35, "LAK": -0.35, "HSE06": -0.38}, "standard_deviation": {"r²SCAN": 0.35, "LAK": 0.36, "HSE06": 0.38}, "most": {"r²SCAN": 0.0, "LAK": 0.02, "HSE06": 0.0}}, "the In 3d shift of a metal with a share of the trapped electrons at charge 0, with the hole, in eV": {"values": 22, "how_many_of_those_are_of_a_form_that": {"is shallow in r²SCAN, and may ionise in a larger cell": 7, "relaxes to another structure in HSE06": 2}, "mean": {"r²SCAN": -0.26, "LAK": -0.27, "HSE06": -0.31}, "standard_deviation": {"r²SCAN": 0.24, "LAK": 0.25, "HSE06": 0.27}, "least": {"r²SCAN": -0.69, "LAK": -0.74}, "mean_by_the_atom's_neighbours,_or_for_a_hydroxyl's_H_by_its_O's": {"3 O (4 values)": {"r²SCAN": -0.1, "LAK": -0.1}, "4 O (9 values)": {"r²SCAN": -0.24, "LAK": -0.26, "HSE06": -0.28}, "5 O (9 values)": {"r²SCAN": -0.35, "LAK": -0.37, "HSE06": -0.42}}}, "the In 3d shift of the most changed metal within 4 Å at charge +2, with the hole, in eV": {"values": 13, "how_many_of_those_are_of_a_form_that": {"leaves a lasting rearrangement of the film": 4, "relaxes to another structure in HSE06": 1, "lies over another that a wider search found at its site": 4}, "mean": {"r²SCAN": 0.34, "LAK": 0.34, "HSE06": 0.39}, "standard_deviation": {"r²SCAN": 0.29, "LAK": 0.3, "HSE06": 0.31}, "least": {"r²SCAN": -0.07, "LAK": -0.08, "HSE06": -0.05}, "most": {"r²SCAN": 1.05, "LAK": 1.07, "HSE06": 1.15}}, "the O 1s shift of the most changed O within 4 Å at charge +2, with the hole, in eV": {"values": 27, "how_many_of_those_are_of_a_form_that": {"leaves a lasting rearrangement of the film": 13, "relaxes to another structure in HSE06": 1, "lies over another that a wider search found at its site": 7}, "mean": {"r²SCAN": 0.2, "LAK": 0.21, "HSE06": 0.22}, "standard_deviation": {"r²SCAN": 0.4, "LAK": 0.41, "HSE06": 0.42}, "least": {"r²SCAN": -0.75, "LAK": -0.76}, "most": {"r²SCAN": 1.04, "LAK": 1.07, "HSE06": 1.11}, "mean_by_the_atom's_neighbours,_or_for_a_hydroxyl's_H_by_its_O's": {"In2Zn2 (6 values)": {"r²SCAN": 0.43, "LAK": 0.43, "HSE06": 0.46}, "In3Zn (5 values)": {"r²SCAN": 0.38, "LAK": 0.39, "HSE06": 0.41}}}, "the O 1s shift of the most changed O within 4 Å at charge 0, with the hole, in eV": {"values": 21, "how_many_of_those_are_of_a_form_that": {"is shallow in r²SCAN, and may ionise in a larger cell": 5, "relaxes to another structure in HSE06": 3}, "mean": {"HSE06": -0.17}, "standard_deviation": {"r²SCAN": 0.36, "LAK": 0.36, "HSE06": 0.38}, "least": {"r²SCAN": -1.0}, "mean_by_the_atom's_neighbours,_or_for_a_hydroxyl's_H_by_its_O's": {"In2Ga (6 values)": {"r²SCAN": -0.12, "LAK": -0.11}, "In3Zn (5 values)": {"r²SCAN": -0.33, "LAK": -0.34, "HSE06": -0.35}}}, "the Zn 2p shift of a metal with a share of the trapped electrons at charge 0, with the hole, in eV": {"values": 7, "how_many_of_those_are_of_a_form_that": {"is shallow in r²SCAN, and may ionise in a larger cell": 2, "relaxes to another structure in HSE06": 1}, "mean": {"r²SCAN": 0.09, "LAK": 0.05, "HSE06": 0.03}, "standard_deviation": {"r²SCAN": 0.22, "LAK": 0.25, "HSE06": 0.24}, "least": {"LAK": -0.25, "HSE06": -0.25}, "most": {"r²SCAN": 0.48, "LAK": 0.47, "HSE06": 0.48}}, "the Zn 2p shift of the most changed metal within 4 Å at charge +2, with the hole, in eV": {"values": 13, "how_many_of_those_are_of_a_form_that": {"leaves a lasting rearrangement of the film": 9, "lies over another that a wider search found at its site": 3}, "mean": {"r²SCAN": 0.44, "LAK": 0.45, "HSE06": 0.48}, "standard_deviation": {"r²SCAN": 0.54, "LAK": 0.54}, "least": {"r²SCAN": -0.6, "LAK": -0.63, "HSE06": -0.63}, "most": {"r²SCAN": 1.23, "LAK": 1.22, "HSE06": 1.3}, "mean_by_the_atom's_neighbours,_or_for_a_hydroxyl's_H_by_its_O's": {"3 O (6 values)": {"r²SCAN": 0.89, "LAK": 0.89, "HSE06": 0.94}, "4 O (6 values)": {"r²SCAN": 0.09, "LAK": 0.09, "HSE06": 0.11}}}, "the change from the perfect film in the mean initial-state shift of the O within 4 Å of the defect at charge +2, in eV": {"values": 27, "how_many_of_those_are_of_a_form_that": {"leaves a lasting rearrangement of the film": 13, "relaxes to another structure in HSE06": 1, "lies over another that a wider search found at its site": 7}, "mean": {"r²SCAN": 0.14}, "least": {"r²SCAN": -0.12}, "most": {"r²SCAN": 0.36}}, "the change from the perfect film in the mean initial-state shift of the O within 4 Å of the defect at charge 0, in eV": {"values": 21, "how_many_of_those_are_of_a_form_that": {"is shallow in r²SCAN, and may ionise in a larger cell": 5, "relaxes to another structure in HSE06": 3}, "mean": {"r²SCAN": 0.01}, "standard_deviation": {"r²SCAN": 0.07}}, "the change from the perfect film in the number of the cell's O with an initial-state shift of over +0.8 eV at charge +2": {"values": 27, "how_many_of_those_are_of_a_form_that": {"leaves a lasting rearrangement of the film": 13, "relaxes to another structure in HSE06": 1, "lies over another that a wider search found at its site": 7}, "mean": {"r²SCAN": 0.04}, "least": {"r²SCAN": -2.0}, "most": {"r²SCAN": 2.0}}, "the change from the perfect film in the number of the cell's O with an initial-state shift of over +0.8 eV at charge 0": {"values": 21, "how_many_of_those_are_of_a_form_that": {"is shallow in r²SCAN, and may ionise in a larger cell": 5, "relaxes to another structure in HSE06": 3}, "mean": {"r²SCAN": -0.14}, "standard_deviation": {"r²SCAN": 1.01}, "least": {"r²SCAN": -2.0}, "most": {"r²SCAN": 2.0}}}